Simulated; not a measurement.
{"formula": "La3NiZn3", "space_group": "Imm2", "property": "plasma frequency and Fermi velocity", "method": {"name": "r²SCAN", "program": "The DFT code and BoltzTraP2 26.3.1", "known_error": "In our tests on 28 metals, its plasma frequencies missed the measured ones by 13% in the median and were mostly too high, most of all in the magnets Fe and FeSn, at 1.7 and 2.6 times the measured."}, "notes": ["BoltzTraP2 interpolated the bands from 554 irreducible k-points. The sums over the Fermi surface are at 300 K, without spin–orbit coupling. The plasma frequency is Drude's, unscreened. All electrons are taken to have one mean free path λ, which isn't calculated. Correlations that make electrons heavier are left out."], "values": {"plasma_frequency_eV": 2.61, "rms_fermi_velocity_1e5_m_per_s": 2.7, "resistivity_times_mean_free_path_1e-16_ohm_m2": 21.6, "lowest_plasma_frequency_eV": 2.0, "highest_plasma_frequency_eV": 2.88, "resistivity_times_mean_free_path_along_best_axis_1e-16_ohm_m2": 17.4, "resistivity_times_mean_free_path_along_worst_axis_1e-16_ohm_m2": 33.5}, "structure": {"cell": {"a": 3.858, "b": 4.596, "c": 19.296}, "sites": [["La", "2a", 0, 0, 0], ["La", "2a", 0, 0, 0.3625], ["La", "2b", 0, 0.5, 0.1698], ["Ni", "2b", 0, 0.5, 0.6044], ["Zn", "2a", 0, 0, 0.5431], ["Zn", "2a", 0, 0, 0.8103], ["Zn", "2b", 0, 0.5, 0.735]], "relaxed_in": "r²SCAN", "starting_structure": "a calculated one from the Alexandria database"}, "ground_state": {"method": "r²SCAN", "program": "dft", "energy_above_hull_meV_per_atom": 27, "magnetic_order": "none"}, "notes_on_the_results": {"notes": ["The plasma frequency is 2.88 eV along b, 2.86 along a and 2.00 along c, with a root mean square of 2.61. On their own k-mesh, these sums have 0.88 states per eV and atom at the Fermi level.", "The resistivity times λ is 17.4 × 10⁻¹⁶ Ω m² along b, 19.5 along a and 33.5 along c, with a harmonic mean of 21.6."]}, "run_times": {"this_property": ["r²SCAN single point with band energies (7 atoms, 240 k-points, bands at 93 k-points): 29 s on 4 vCPUs (AMD EPYC).", "r²SCAN single point with band energies, 4 runs (7 atoms, 240 k-points): from 21 s (bands at 214 k-points) to 29 s (bands at 554 k-points) on 16 vCPUs (AMD EPYC), summing to 98 s.", "BoltzTraP2, band interpolation and Boltzmann transport, 3 runs (7 atoms, 7 bands): from 2 s (93 irreducible k-points) to 4 s (554 irreducible k-points) on 4 vCPUs (AMD EPYC), summing to 9 s.", "Together these used 29 vCPU-minutes."]}}